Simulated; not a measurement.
{"formula": "CsCd(NO2)3", "space_group": "R3", "property": "dielectric response", "method": {"name": "r²SCAN perturbation theory, at 0 K", "program": "dft", "known_error": "In our tests against measurements, in r²SCAN, electronic permittivities of main-group and closed-shell compounds were typically 4% too high (65 crystals), and static ones under 20 were 4% off (85, mostly measured at room temperature)."}, "notes": ["The indices and the reflectance, at normal incidence, hold well below the gap and above the vibrations, and the polarisability is by Clausius and Mossotti's relation. A single permittivity is a mean over directions, and the single index and the reflectance follow from the mean electronic permittivity. The principal indices are listed lowest first, and the birefringence is their spread.", "Tensors have x along a and y in the plane of a and b, and a Born tensor is that of the atom at its site's listed position, with a row for each direction of the field. An element's sites are numbered in the structure's order.", "The listed frequencies are harmonic, at Γ and transverse, with each degenerate set given once. Stability away from Γ wasn't calculated.", "The static permittivity is for a cell that keeps its shape, so it leaves out any part from a piezoelectric strain.", "The remaining notes are on the crystal's structure and ground state.", "The gap in r²SCAN is typically 20 to 30% too narrow, by our tests."], "caution": "The crystal's structure or ground state is in some doubt; see the notes after the results.", "values": {"static_permittivity": 6.14, "electronic_permittivity": 2.87, "ionic_permittivity": 3.27, "refractive_index": 1.69, "principal_refractive_indices": [1.689, 1.696, 1.696], "birefringence": 0.006, "reflectance_below_the_gap": 0.066, "electronic_polarisability_Å3_per_formula_unit": 14.9, "static_permittivity_tensor": [[6.41, 0, 0], [0, 6.41, 0], [0, 0, 5.6]], "electronic_permittivity_tensor": [[2.88, 0, 0], [0, 2.88, 0], [0, 0, 2.85]], "born_charges_e": [{"site": "Cs", "mean": 1.4, "tensor": [[1.39, 0, 0], [0, 1.39, 0], [0, 0, 1.41]]}, {"site": "Cd", "mean": 2.39, "tensor": [[2.39, 0.04, 0], [-0.04, 2.39, 0], [0, 0, 2.37]]}, {"site": "N", "mean": 0.88, "tensor": [[1.25, 0.9, 0.98], [0.83, 0.68, 0.74], [1.07, 0.46, 0.72]]}, {"site": "O1", "mean": -1.1, "tensor": [[-1.14, -0.97, -0.11], [-0.3, -1.45, 0.12], [-0.51, -0.46, -0.72]]}, {"site": "O2", "mean": -1.04, "tensor": [[-0.66, 0.2, 0], [-0.36, -1.2, 0.98], [0.55, 0.34, -1.26]]}], "infrared_active_frequencies_cm-1": [64, 72, 89, 91, 124, 137, 138, 150, 156, 165, 210, 239, 400, 403, 860, 861, 1293, 1308, 1382, 1384], "permittivity_that_each_adds": [0.03, 0.12, 0.0, 0.98, 0.44, 0.62, 0.21, 0.0, 0.05, 0.35, 0.19, 0.07, 0.0, 0.02, 0.0, 0.0, 0.11, 0.03, 0.02, 0.02], "other_optical_frequencies_cm-1": [], "highest_polar_longitudinal_frequency_cm-1": 1400}, "structure": {"cell": {"a": 7.731, "c": 9.396}, "sites": [["Cs", "3a", 0, 0, 0], ["Cd", "3a", 0, 0, 0.4632], ["N", "9b", 0.1776, 0.3869, 0.3056], ["O", "9b", 0.0098, 0.2348, 0.2854], ["O", "9b", 0.1042, 0.7253, 0.4077]], "relaxed_in": "r²SCAN", "starting_structure": "a measured one from the Crystallography Open Database"}, "ground_state": {"method": "r²SCAN", "program": "dft", "energy_above_hull_meV_per_atom": 101, "magnetic_order": "none"}, "notes_on_the_results": {"notes": ["Of the 3.27 that the ions add to the mean permittivity, 0.98 comes from the vibration at 91 cm⁻¹ (kinetic energy 67% O, 18% Cs and 14% N), 0.62 from that at 137 cm⁻¹ (44% O, 28% Cd and 25% N) and 0.44 from that at 124 cm⁻¹ (79% O). The lowest vibration that adds 0.1 or more is at 72 cm⁻¹ (51% Cs, 28% Cd and 15% O), and adds 0.12. The polar vibrations' mean frequency, weighted by what each adds and taken over inverse squares, is 117 cm⁻¹.", "The lowest optical vibration's kinetic energy is 42% Cs, 41% Cd and 15% O, and the highest one's 55% N and 45% O.", "The remaining notes are on the crystal's structure and ground state.", "Learned potentials relaxed some other structures of this formula and put them higher, and DFT didn't calculate them, so one may still be lower."]}, "run_times": {"this_property": ["r²SCAN DFPT Γ-point phonons, permittivity and Born charges with their ground state (11 atoms, 108 k-points, further k-points of its own for the field's response): 19 s on 16 vCPUs (AMD EPYC)."]}}